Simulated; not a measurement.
{"formula": "RbLaCdCl6", "space_group": "P-31c", "property": "Bader charges", "method": {"name": "r²SCAN+rVV10, with Bader's analysis of the density", "program": "our DFT code", "known_error": "In our tests on over 100 crystals, our DFT code's and VASP's mean charges of an element differed by 0.01 e in the median, and by about 0.3 e at most, in perchlorates, where our DFT code's match a calculation with all the electrons."}, "notes": ["A Bader charge is not an oxidation state: in a salt it's usually smaller, and in an alloy it also counts how the atoms share the space.", "Our own script averages the atoms' charges, and gives any maximum of the density on a bond between two like atoms of a non-metal or metalloid to those atoms.", "The remaining notes are on the crystal's structure and ground state.", "The gap of a halide in r²SCAN+rVV10 is typically 25 to 35% too narrow, by our tests."], "values": {"mean_charges_e": {"Rb": 0.88, "La": 2.13, "Cd": 1.23, "Cl": -0.71}, "mean_basin_volumes_Å3": {"Rb": 29.1, "La": 21.0, "Cd": 15.9, "Cl": 36.2}}, "structure": {"cell": {"a": 7.09, "c": 13.617}, "sites": [["Rb", "2b", 0, 0, 0], ["La", "2c", "1/3", "2/3", 0.25], ["Cd", "2d", "2/3", "1/3", 0.25], ["Cl", "12i", 0.0171, 0.3823, 0.6364]], "relaxed_in": "r²SCAN+rVV10", "starting_structure": "a calculated one from the Alexandria database"}, "ground_state": {"method": "r²SCAN+rVV10", "program": "our DFT code", "energy_above_hull_meV_per_atom": 87, "magnetic_order": "none"}, "notes_on_the_results": {"notes": ["The basins leave out 4% of the cell, where the density is under 0.001 electrons per bohr³."]}, "run_times": {"this_property": ["Our DFT code, r²SCAN+rVV10 single point with Bader charges (18 atoms, 75 k-points): 16 s on 16 vCPUs (Intel Xeon)."]}}